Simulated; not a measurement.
{"material": "amorphous SiO₂/largely crystalline HfO₂ with an oxide layer of 50% Ge and 50% Mo", "family": "dipole layers between amorphous silica and largely crystalline hafnia", "design": {"dopant": "Mo", "codopant": "Ge", "share": 50}, "added_cations_1e14_per_cm2": {"Ge": 3.63, "Mo": 3.63}, "method": "Learned potentials made this structure. NEP89 quenched the two films, and PET-MAD relaxed them, and then, with every mass set to 25 u, melted the middle of the stack at 5000 K, held it at 3200 K for 4.5 ps, cooled it to 1400 K in 9 ps and then to 100 K, and relaxed it. r²SCAN at 500 eV (PAW, Γ point, dipole correction) then relaxed it for up to 12 steps, towards 0.12 eV/Å. Atoms tagged 0 stayed where the potentials put them, and those tagged 2 moved as one body. The undoped stacks' and crystalline oxides' values were calculated beforehand in the DFT code, with the same PAW files. A threshold shift is the vacuum step of a blank, which is the same stack with a layer of HfO₂, less this stack's.", "check_against_measurements": "This method missed its check: for six elements, differences between mean shifts were 0.32 V off, where 0.25 was allowed and predicting no change gives 0.44. That supports a large change's direction, and not its size. The other quantities are unchecked. No measured shift was compared for Ge. No measured shift was compared for Mo.", "limits": "There is no silicon channel, gate metal or fixed charge, and the layer was put at the interface by hand. The potentials have no explicit long-range electrostatics. PET-MAD's energies favour large dipoles more than r²SCAN's do, so it probably exaggerates differences between layers. The slab's free faces can set its gap. The melt's height is fixed by an assumed volume for each oxide, which the added thickness mostly repeats.", "note": "This is one small glass. Its step scatters from glass to glass by 0.6 to 1.2 V, depending on the layer, so only the mean of many is a prediction. A state's shares are as the DFT code divides it among the atoms, and another division would give other shares.", "zero_of_the_shifts": "The blank only adds HfO₂ to HfO₂, which should shift nothing, yet its vacuum step lies 0.26 ± 0.05 V from that of the stack with no layer, for an unknown cause. So the zero of these shifts is unsure by about that much, and those from the blank were mostly more negative than the measured ones.", "threshold_shift_of_all_cells_V": {"mean": -0.362, "standard_error": 0.067, "cells": 127, "mean_from_the_stack_with_no_layer": -0.097}, "r2SCAN": {"vacuum_step_hafnia_less_silica_eV": -1.105, "slab_gap_eV": 2.298, "highest_filled_state_shares": {"O": 0.95, "Si": 0.0, "Hf": 0.04, "Mo": 0.0, "Ge": 0.0}, "lowest_empty_state_shares": {"O": 0.38, "Si": 0.0, "Hf": 0.04, "Mo": 0.57, "Ge": 0.01}, "threshold_shift_V": 0.338, "largest_force_left_eV_per_angstrom": 0.105, "dopants": {"Ge": {"effective_coordination_number": 3.98, "oxygen_bond_angstrom": 1.747, "share_of_its_oxygens_on_Si": 0.6, "share_of_its_oxygens_on_Hf": 0.2}, "Mo": {"effective_coordination_number": 4.04, "oxygen_bond_angstrom": 1.793, "share_of_its_oxygens_on_Si": 0.06, "share_of_its_oxygens_on_Hf": 0.59}}, "Si_O_Si_bridges": 41, "oxygens_on_one_Si": 14, "O_O_bonds": 0}, "structure_from_the_learned_potentials": {"cell_angstrom": [10.5, 10.5, 30.0], "elements": "O Si Si O O Si Si O O Si O O O O O O Si Si O O O O O Si O O O O O Si O O Si Si Si O O O O O Si O Si O O Si O Si O O O O O O Si Si Si O Si O Si O O O O O Si Si Si O O O O O Hf O O O O O Hf O Hf O Hf O O O O Hf O O O O O Hf O Hf Hf O Hf O O Hf Hf O O O O Hf O O Hf O O Hf Hf O Hf Hf O Hf Hf O O O Hf O O O O Hf O Hf O O Hf Hf O O O O O O O O O O O Mo O O Mo Ge O O O O O O Mo Ge O Mo O O Ge O O O Ge O", "tags": "1000100101101101111100110000111110100111001011001001100111001011001001112222122121212212112222211222212112121122122112121111112121122112221111111111111111111111111111111111", "positions_angstrom": [[4.359, 6.249, 10.216], [0.858, 0.258, 6.682], [0.683, 7.931, 6.334], [0.767, 7.976, 7.964], [8.175, 5.474, 14.26], [5.648, 7.048, 6.588], [1.409, 3.101, 6.747], [1.752, 8.169, 13.075], [6.904, 7.275, 5.536], [1.26, 0.934, 15.695], [10.116, 9.559, 12.629], [8.52, 2.298, 8.209], [3.618, 2.354, 12.693], [5.259, 0.576, 11.466], [2.857, 6.079, 8.054], [0.832, 10.019, 14.895], [3.924, 5.204, 14.347], [3.771, 1.183, 11.574], [9.069, 7.522, 11.367], [2.012, 8.648, 10.132], [10.346, 3.455, 6.489], [1.143, 9.414, 5.8], [2.387, 4.46, 10.268], [9.252, 9.142, 11.327], [4.306, 6.373, 5.932], [8.108, 4.556, 6.988], [7.948, 8.412, 7.621], [8.141, 2.042, 5.736], [7.85, 9.926, 11.526], [8.046, 2.866, 9.663], [7.71, 5.123, 11.72], [4.788, 5.812, 13.103], [7.768, 4.361, 13.142], [8.178, 8.204, 6.0], [6.67, 0.219, 10.752], [1.36, 10.481, 8.205], [1.685, 6.778, 5.806], [3.258, 1.758, 10.144], [6.552, 7.312, 11.24], [2.674, 0.1, 12.056], [8.206, 0.493, 6.29], [6.148, 6.028, 7.737], [10.097, 3.685, 12.009], [6.993, 0.261, 7.385], [2.602, 4.425, 13.787], [0.479, 8.865, 13.804], [1.627, 2.932, 8.334], [8.802, 3.104, 6.813], [10.044, 9.505, 9.939], [5.395, 8.51, 7.318], [6.852, 3.969, 9.239], [9.391, 3.411, 10.518], [6.281, 9.679, 9.559], [9.749, 0.4, 6.804], [2.838, 5.842, 6.46], [2.806, 3.098, 9.408], [7.906, 6.504, 10.895], [10.414, 5.223, 12.624], [6.639, 9.308, 8.053], [1.596, 1.596, 6.114], [2.206, 2.92, 13.326], [2.412, 4.269, 6.174], [4.022, 9.049, 16.651], [7.316, 1.656, 10.409], [9.667, 7.594, 5.81], [8.064, 9.692, 5.295], [3.474, 5.296, 9.321], [0.899, 9.18, 9.055], [7.376, 5.182, 8.305], [8.209, 6.134, 9.34], [1.0, 2.897, 12.209], [4.093, 3.879, 8.726], [4.511, 6.539, 22.894], [4.181, 8.289, 24.705], [3.032, 10.039, 24.279], [6.99, 4.789, 24.658], [10.448, 1.592, 16.459], [9.434, 8.292, 24.702], [7.032, 10.043, 22.699], [1.617, 10.041, 19.638], [0.369, 1.29, 23.172], [4.639, 9.982, 19.341], [5.625, 4.789, 23.18], [10.057, 8.645, 18.692], [3.035, 3.039, 24.276], [1.738, 4.795, 24.655], [0.981, 3.027, 18.735], [7.038, 6.533, 22.697], [4.217, 2.126, 18.465], [6.782, 10.279, 19.724], [4.508, 3.039, 22.886], [4.507, 10.042, 22.894], [9.76, 6.543, 22.889], [1.736, 1.29, 24.645], [9.433, 4.795, 24.705], [3.157, 9.981, 20.731], [5.829, 7.822, 20.875], [8.288, 6.54, 24.282], [5.624, 1.292, 23.183], [9.431, 1.285, 24.7], [8.287, 3.04, 24.287], [7.235, 8.211, 18.678], [1.783, 3.043, 22.692], [1.657, 3.038, 20.643], [3.11, 7.414, 17.007], [7.039, 3.04, 22.701], [1.172, 7.943, 16.653], [9.759, 3.044, 22.897], [0.372, 1.384, 21.083], [1.483, 6.514, 20.551], [9.753, 10.04, 22.884], [6.992, 8.289, 24.651], [10.221, 10.053, 20.357], [1.783, 10.037, 22.692], [1.788, 6.539, 22.692], [5.038, 2.975, 20.204], [7.69, 7.239, 20.768], [4.178, 1.294, 24.704], [4.049, 3.579, 17.119], [3.035, 6.538, 24.28], [8.33, 9.106, 20.715], [4.361, 0.305, 17.44], [4.388, 6.264, 20.059], [4.814, 4.138, 15.245], [0.464, 4.803, 21.066], [0.321, 8.137, 21.089], [0.374, 4.794, 23.178], [8.782, 0.591, 19.201], [1.74, 8.292, 24.649], [6.203, 0.834, 13.953], [3.183, 7.9, 20.877], [8.287, 10.039, 24.281], [6.989, 1.294, 24.66], [8.585, 1.245, 17.315], [5.559, 4.841, 21.038], [4.18, 4.785, 24.699], [0.373, 8.293, 23.174], [5.621, 8.291, 23.18], [5.02, 6.987, 18.096], [5.941, 1.222, 20.908], [3.25, 1.771, 20.783], [2.936, 4.864, 20.661], [8.138, 5.658, 19.654], [2.583, 6.67, 18.814], [8.925, 3.205, 13.045], [6.94, 5.216, 17.255], [4.236, 8.384, 11.992], [3.473, 6.301, 15.438], [6.819, 3.007, 19.145], [6.714, 7.072, 17.349], [10.157, 7.576, 14.483], [6.588, 0.42, 17.799], [6.092, 2.286, 14.768], [7.75, 4.328, 18.593], [6.409, 7.759, 15.856], [4.602, 4.6, 18.678], [9.051, 3.409, 17.777], [2.188, 4.064, 16.776], [8.824, 7.005, 16.87], [6.414, 3.535, 13.392], [9.943, 8.353, 17.0], [9.916, 5.804, 14.252], [4.797, 1.827, 16.016], [0.429, 4.114, 17.372], [9.058, 9.849, 16.524], [10.473, 4.861, 15.626], [2.613, 8.903, 11.745], [7.504, 2.307, 15.823], [1.74, 2.003, 14.557], [0.289, 5.537, 18.283], [4.962, 6.85, 11.719], [2.46, 0.725, 16.738]]}, "structure_after_r2SCAN": {"cell_angstrom": [10.5, 10.5, 30.0], "elements": "O Si Si O O Si Si O O Si O O O O O O Si Si O O O O O Si O O O O O Si O O Si Si Si O O O O O Si O Si O O Si O Si O O O O O O Si Si Si O Si O Si O O O O O Si Si Si O O O O O Hf O O O O O Hf O Hf O Hf O O O O Hf O O O O O Hf O Hf Hf O Hf O O Hf Hf O O O O Hf O O Hf O O Hf Hf O Hf Hf O Hf Hf O O O Hf O O O O Hf O Hf O O Hf Hf O O O O O O O O O O O Mo O O Mo Ge O O O O O O Mo Ge O Mo O O Ge O O O Ge O", "tags": "1000100101101101111100110000111110100111001011001001100111001011001001112222122121212212112222211222212112121122122112121111112121122112221111111111111111111111111111111111", "positions_angstrom": [[4.402, 6.244, 10.156], [0.858, 0.258, 6.682], [0.683, 7.931, 6.334], [0.767, 7.976, 7.964], [8.086, 5.382, 14.192], [5.648, 7.048, 6.588], [1.409, 3.101, 6.747], [1.708, 8.087, 13.046], [6.904, 7.275, 5.536], [1.136, 0.849, 15.603], [10.128, 9.542, 12.56], [8.52, 2.298, 8.209], [3.576, 2.288, 12.676], [5.219, 0.55, 11.38], [2.857, 6.079, 8.054], [0.755, 9.904, 14.854], [3.842, 5.078, 14.222], [3.736, 1.133, 11.541], [9.051, 7.506, 11.356], [1.998, 8.627, 10.127], [10.346, 3.455, 6.489], [1.143, 9.414, 5.8], [2.409, 4.46, 10.265], [9.232, 9.124, 11.287], [4.306, 6.373, 5.932], [8.108, 4.556, 6.988], [7.948, 8.412, 7.621], [8.141, 2.042, 5.736], [7.843, 9.923, 11.518], [8.026, 2.856, 9.65], [7.673, 5.072, 11.675], [4.73, 5.691, 13.004], [7.7, 4.262, 13.077], [8.178, 8.204, 6.0], [6.661, 0.204, 10.736], [1.36, 10.481, 8.205], [1.685, 6.778, 5.806], [3.212, 1.742, 10.135], [6.549, 7.291, 11.276], [2.654, 0.045, 12.034], [8.206, 0.493, 6.29], [6.148, 6.028, 7.737], [10.063, 3.639, 11.958], [6.993, 0.261, 7.385], [2.488, 4.357, 13.674], [0.417, 8.784, 13.739], [1.627, 2.932, 8.334], [8.802, 3.104, 6.813], [10.021, 9.49, 9.902], [5.395, 8.51, 7.318], [6.852, 3.969, 9.239], [9.373, 3.397, 10.473], [6.297, 9.644, 9.561], [9.749, 0.4, 6.804], [2.838, 5.842, 6.46], [2.808, 3.096, 9.403], [7.89, 6.478, 10.898], [10.372, 5.168, 12.566], [6.639, 9.308, 8.053], [1.596, 1.596, 6.114], [2.127, 2.838, 13.251], [2.412, 4.269, 6.174], [3.808, 8.929, 16.528], [7.297, 1.644, 10.392], [9.667, 7.594, 5.81], [8.064, 9.692, 5.295], [3.487, 5.284, 9.304], [0.899, 9.18, 9.055], [7.376, 5.182, 8.305], [8.198, 6.135, 9.338], [0.954, 2.821, 12.109], [4.094, 3.863, 8.711], [4.348, 6.288, 22.697], [4.018, 8.037, 24.508], [2.87, 9.788, 24.082], [6.827, 4.538, 24.462], [10.295, 1.485, 16.3], [9.272, 8.041, 24.505], [6.87, 9.791, 22.502], [1.468, 9.778, 19.454], [0.206, 1.038, 22.975], [4.492, 9.782, 19.202], [5.463, 4.537, 22.983], [9.868, 8.478, 18.482], [2.873, 2.787, 24.079], [1.575, 4.543, 24.458], [0.762, 2.8, 18.563], [6.876, 6.282, 22.5], [3.974, 1.985, 18.353], [6.635, 10.058, 19.557], [4.346, 2.788, 22.689], [4.344, 9.79, 22.697], [9.597, 6.291, 22.692], [1.574, 1.038, 24.448], [9.271, 4.543, 24.508], [2.988, 9.723, 20.578], [5.696, 7.588, 20.686], [8.126, 6.288, 24.085], [5.461, 1.04, 22.987], [9.269, 1.034, 24.503], [8.124, 2.789, 24.09], [7.118, 8.009, 18.517], [1.62, 2.792, 22.496], [1.514, 2.774, 20.455], [2.969, 7.256, 16.88], [6.876, 2.788, 22.504], [1.028, 7.741, 16.506], [9.596, 2.792, 22.7], [0.217, 1.137, 20.889], [1.321, 6.236, 20.345], [9.59, 9.788, 22.687], [6.83, 8.038, 24.454], [10.065, 9.809, 20.167], [1.62, 9.785, 22.495], [1.625, 6.287, 22.495], [4.882, 2.747, 20.055], [7.559, 7.016, 20.584], [4.015, 1.042, 24.508], [3.899, 3.425, 16.987], [2.873, 6.287, 24.083], [8.177, 8.884, 20.55], [4.219, 0.155, 17.332], [4.251, 6.051, 19.881], [4.68, 3.946, 15.075], [0.313, 4.531, 20.879], [0.143, 7.862, 20.878], [0.211, 4.542, 22.981], [8.642, 0.37, 19.014], [1.577, 8.04, 24.452], [5.934, 0.68, 13.827], [3.031, 7.655, 20.712], [8.124, 9.787, 24.084], [6.827, 1.042, 24.463], [8.433, 1.084, 17.158], [5.401, 4.61, 20.862], [4.017, 4.534, 24.502], [0.21, 8.041, 22.977], [5.459, 8.039, 22.983], [4.883, 6.85, 17.935], [5.814, 1.02, 20.726], [3.102, 1.497, 20.645], [2.784, 4.579, 20.427], [7.929, 5.45, 19.424], [2.458, 6.449, 18.646], [8.896, 3.144, 12.986], [6.767, 5.056, 17.001], [4.206, 8.321, 11.997], [3.431, 6.158, 15.332], [6.626, 2.792, 18.888], [6.57, 6.918, 17.165], [10.036, 7.511, 14.366], [6.422, 0.23, 17.648], [5.919, 2.147, 14.627], [7.526, 4.143, 18.348], [6.247, 7.695, 15.72], [4.527, 4.451, 18.488], [8.876, 3.264, 17.575], [2.04, 3.954, 16.712], [8.664, 6.854, 16.666], [6.367, 3.397, 13.276], [9.791, 8.197, 16.789], [9.821, 5.726, 14.177], [4.687, 1.693, 15.94], [0.269, 3.967, 17.271], [8.915, 9.711, 16.343], [10.383, 4.787, 15.538], [2.588, 8.846, 11.746], [7.366, 2.088, 15.629], [1.634, 1.912, 14.459], [0.141, 5.364, 18.242], [4.953, 6.805, 11.691], [2.325, 0.662, 16.65]]}, "run_times": ["melt and quench of 2 cells with the learned potential PET-MAD, 64 runs (172 atoms): 2,213 to 8,244 s each on 4 vCPUs (AMD EPYC, Intel Xeon).", "r²SCAN relaxation, 128 runs (172 atoms): 115 to 1,035 s each on 16 vCPUs (AMD EPYC, Intel Xeon).", "HSE06 single point, 4 runs (172 atoms): 483 to 725 s each on 16 vCPUs (AMD EPYC, Intel Xeon)."]}